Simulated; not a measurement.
{"formula": "Sr2AlO4", "space_group": "I4/mmm", "property": "plasma frequency and Fermi velocity", "method": {"name": "r²SCAN", "program": "The DFT code and BoltzTraP2 26.3.1", "known_error": "In our tests on 28 metals, its plasma frequencies missed the measured ones by 13% in the median and were mostly too high, most of all in the magnets Fe and FeSn, at 1.7 and 2.6 times the measured."}, "notes": ["BoltzTraP2 interpolated the bands from 3562 irreducible k-points. The sums over the Fermi surface are at 300 K, without spin–orbit coupling. The plasma frequency is Drude's, unscreened. All electrons are taken to have one mean free path λ, which isn't calculated. Correlations that make electrons heavier are left out.", "These are the figures of the magnetic order that is given, and can change much with that order.", "The remaining notes are on the crystal's structure and ground state.", "Without a U, r²SCAN can turn an insulating oxide or halide with moments into a metal.", "r²SCAN can give a metal moments that are too large, or that the real one lacks, and can choose the wrong order."], "values": {"plasma_frequency_eV": 1.34, "rms_fermi_velocity_1e5_m_per_s": 1.89, "resistivity_times_mean_free_path_1e-16_ohm_m2": 55.2, "lowest_plasma_frequency_eV": 1.15, "highest_plasma_frequency_eV": 1.43, "resistivity_times_mean_free_path_along_best_axis_1e-16_ohm_m2": 49.8, "resistivity_times_mean_free_path_along_worst_axis_1e-16_ohm_m2": 70.6, "spin_polarisation_of_current_percent": -100}, "structure": {"cell": {"a": 3.804, "c": 12.439}, "sites": [["Sr", "4e", 0, 0, 0.3574], ["Al", "2a", 0, 0, 0], ["O", "4c", 0, 0.5, 0], ["O", "4e", 0, 0, 0.1548]], "relaxed_in": "r²SCAN", "starting_structure": "a calculated one from the Alexandria database"}, "ground_state": {"method": "r²SCAN", "program": "dft", "energy_above_hull_meV_per_atom": 60, "magnetic_order": "ferromagnetic"}, "notes_on_the_results": {"notes": ["The plasma frequency is 1.43 eV in the ab plane and 1.15 along c, with a root mean square of 1.34.", "The resistivity times λ is 49.8 × 10⁻¹⁶ Ω m² in the ab plane and 70.6 along c, with a harmonic mean of 55.2.", "The mean plasma frequency is 0.03 eV for the majority spin and 1.34 eV for the minority spin, which add in squares. In these sums the two spins have 0.00 and 0.25 states per eV and atom. With one relaxation time, the current's spin polarisation is 100%, in favour of the minority spin."]}, "run_times": {"this_property": ["r²SCAN single point with band energies, 12 runs (7 atoms, 972 k-points, spin-polarised): from 9 s (bands at 87 k-points) to 18 s (bands at 1,187 k-points) on 16 vCPUs (AMD EPYC), summing to 2.5 min.", "BoltzTraP2, band interpolation and Boltzmann transport, 4 runs (7 atoms, 6 bands): from 4 s (87 irreducible k-points) to 17 s (1,391 irreducible k-points) on 4 vCPUs (AMD EPYC), summing to 32 s.", "BoltzTraP2, band interpolation and Boltzmann transport (7 atoms, 6 bands, 3,562 irreducible k-points): 2.1 min on 32 vCPUs (AMD EPYC).", "Together these used 1.8 vCPU-hours."]}}